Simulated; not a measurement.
{"formula": "NiZnSn", "space_group": "P4/nmm", "property": "electric field gradients and quadrupole couplings", "method": {"name": "r²SCAN", "program": "our DFT code", "known_error": "In our tests on 74 crystals, 83 quadrupole couplings of various elements lay typically 10% from the measured ones, and within 25% four times in five, though small ones can be far off."}, "notes": ["The gradients are for atoms at rest. Vzz is the tensor's principal value of largest size. A coupling is the size of eQVzz/h, for the isotope's tabulated quadrupole moment Q (Stone, IAEA, INDC(NDS)-0833, 2021).", "Spin–orbit coupling is left out, which can move the gradients at and beside Sn. In our tests it moved some heavy elements' by next to nothing, and Bi's in Bi₂Se₃ by over half.", "The gradient at Ni is less sure than the known error says. In our repeats of gradients over 0.3 × 10²¹ V/m² that passed our other checks, our DFT code's and VASP's sizes differed by over a quarter at 17 of 48 sites of Ni and 12 of 44 of Ir, against 4% of all others."], "caution": "Some of these results are doubtful; see the notes after them.", "structure": {"origin_choice": 2, "cell": {"a": 4.086, "c": 5.874}, "sites": [["Ni", "2a", 0.75, 0.25, 0], ["Zn", "2c", 0.25, 0.25, 0.2508], ["Sn", "2c", 0.25, 0.25, 0.7144]], "relaxed_in": "r²SCAN", "starting_structure": "a calculated one from the Alexandria database"}, "values": {"sites": {"Ni": {"Vzz_1e21_V_per_m2": 0.62, "asymmetry": 0.02, "isotope": "61Ni", "quadrupole_coupling_size_MHz": 2.44, "highest_NQR_line_MHz": 1.22}, "Zn": {"Vzz_1e21_V_per_m2": -1.32, "asymmetry": 0.02, "Vzz_axis": "along c (towards a neighbouring Sn)", "isotope": "67Zn", "quadrupole_coupling_size_MHz": 3.9, "highest_NQR_line_MHz": 1.17}, "Sn": {"Vzz_1e21_V_per_m2": -10.1, "asymmetry": 0.01}}}, "ground_state": {"method": "r²SCAN", "program": "our DFT code", "energy_above_hull_meV_per_atom": 62, "magnetic_order": "none"}, "notes_on_the_results": {"notes": ["At Ni and Sn, a coarser mesh of k-points may change the gradient by up to a quarter, or by 0.04 × 10²¹ V/m² where it is small.", "The remaining notes are on the crystal's structure and ground state.", "The crystal's relaxation began in space group P2_1/m with 6 atoms in the primitive cell, and ended within 0.03 Å of the higher symmetry of space group P4/nmm.", "Another structure of this formula, one from OQMD in space group F-43m, lies 26 meV per atom below the crystal."]}, "run_times": {"this_property": ["Our DFT code, r²SCAN single point with electric field gradients (6 atoms, 3,920 k-points): 30 s on 16 vCPUs (Intel Xeon).", "Our DFT code, r²SCAN single point with electric field gradients (6 atoms, 1,872 k-points): 60 s on 4 vCPUs (Intel Xeon).", "Together these used 12 vCPU-minutes."]}}